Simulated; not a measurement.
{"formula": "Al2Mo3O12", "space_group": "Pbcn", "property": "point defect", "of": {"defect": "Al on Mo's site", "site": ["Mo", "8d", 0.1452, 0.1019, 0.3799]}, "method": {"name": "HSE06 supercell at one k-point, with the atoms held where r²SCAN left them after a search in PBEsol, and corrected for its size", "program": "VASP 6.6.1, with our DFT code for the band gap and the permittivities, and pydefect 0.10.1 for the correction", "known_error": "This sort of defect wasn't checked systematically, but donors' levels deeper than 0.1 eV were 0.3 eV from measured ones on average, and anion vacancies' 0.5 eV; it binds localised holes less deeply than our study in r²SCAN, by up to 2 eV in the widest gaps."}, "notes": ["VASP then ran HSE06 on six of the defect's structures and on the perfect cell, with the atoms held. Those are the states that were stable in r²SCAN or might become so, and the hybrid hasn't tested any other charge. The valence-band top is the perfect cell's highest level, moved by r²SCAN's step from its k-point to the true top, and the gap of 5.3 eV is HSE06's by our DFT code.", "Each charge's spin was chosen in PBEsol, at a k-point that splits degenerate levels, so a higher one may be the true one. Only the nearest neighbours are listed, so longer bonds may be left out.", "The remaining notes are on the crystal's structure and ground state.", "In a wide-gap oxide of Ti, V, Nb, Ta, Mo or W, the gap in r²SCAN is typically 0 to 15% below the measured edge of absorption, by our tests."], "caution": "Some of these results are doubtful; see the notes after them.", "values": {"host_band_gap_eV": 5.28, "stable_charges": null, "transition_levels": [{"charges": "0/-1", "above_valence_band_eV": null, "below_conduction_band_eV": null}, {"charges": "-1/-2", "above_valence_band_eV": null, "below_conduction_band_eV": null}, {"charges": "-2/-3", "above_valence_band_eV": 4.28, "below_conduction_band_eV": 1.0}]}, "structure": {"cell": {"a": 12.541, "b": 9.048, "c": 9.13}, "sites": [["Al", "8d", 0.1195, 0.2502, 0.0356], ["Mo", "4c", 0, 0.5242, 0.25], ["Mo", "8d", 0.1452, 0.1019, 0.3799], ["O", "8d", 0.0208, 0.1796, 0.4239], ["O", "8d", 0.0628, 0.3652, 0.8825], ["O", "8d", 0.0965, 0.4102, 0.1667], ["O", "8d", 0.1401, 0.0906, 0.9069], ["O", "8d", 0.1722, 0.1365, 0.1935], ["O", "8d", 0.2439, 0.1802, 0.4929]], "relaxed_in": "r²SCAN", "starting_structure": "a calculated one from the Materials Project"}, "ground_state": {"method": "r²SCAN", "program": "our DFT code", "energy_above_hull_meV_per_atom": 0, "magnetic_order": "none"}, "notes_on_the_results": {"notes": ["Charges from +3 to −3 were calculated, in a supercell of 68 atoms whose images lie 9.0 Å apart. There, at one mean-value k-point, away from Γ, VASP relaxed 25 defect structures with PBEsol, and then, with r²SCAN, the best at each charge that the defect held. A relaxation stops, often at its first step in the second functional, once it is predicted to gain under 4 meV more in the first or 8 meV in the second, and that gain is counted. One that runs out of steps may have up to 50 meV left. The size correction (after Kumagai and Oba) uses a static permittivity of 6.3 to 6.7 by axis. Of two sites it is on the one that is lowest at a charge of −3, by 0.27 eV in PBEsol. Its other charges were started only there, and on another site its levels may differ.", "The study in r²SCAN has these doubts. At a charge of −1 the second hole comes out 1.41 eV less deep than the first, but from plain r²SCAN, which tends to spread such carriers. So that charge may well lie lower, and its energy and levels aren't settled. That charge may be the lowest in mid-gap, so the energy there isn't settled. By this method a hole also traps itself in the perfect crystal, by 0.45 eV, so no more than the rest of its depth binds it to the defect. Whether a charge more positive than −1 is stable isn't known, since that turns on an energy that this method can't give. The hybrid ran only on its structures, so a level beside a charge of −1 isn't settled here either.", "As the Fermi level rises through the gap, the defect's charge seems to go from 0 to −1, then −2, then −3. (0/−1) isn't settled, and came out 2.50 eV above the valence-band top and 2.78 eV below the conduction-band bottom. (−1/−2) isn't settled, and came out 3.22 eV above the valence-band top and 2.06 eV below the conduction-band bottom. (−2/−3) lies 4.28 eV above the valence-band top and 1.00 eV below the conduction-band bottom. No positive state was found to be stable in the gap (though the crossing (+1/0) lies only 0.17 eV inside the valence band).", "Counting from the valence-band top, the study from r²SCAN's energies, in the same gap, has (+1/0) at 0.61 eV; (0/−1) at 2.02 eV; (−1/−2) unsettled at 3.13 eV; (−2/−3) at 4.54 eV. That study's energy at a charge of −2 isn't plain r²SCAN's, whose self-interaction tends to spread a carrier. The trapped hole's energy is taken from its orbital, as calculated in the same structure without that carrier. Not all of that study's levels are settled.", "At a charge of −3, it has 4 O at 1.76 Å, where Mo had 4 O at 1.76 Å. At a charge of −2, with one unpaired electron and 76% of the atoms' spin on two O, it has 4 O at 1.72 to 1.78 Å, where Mo had 4 O at 1.76 Å. At a charge of −1, with two unpaired electrons and 92% of the atoms' spin on four O, it has 4 O at 1.74 Å, where Mo had 4 O at 1.76 Å. At a charge of 0, with one unpaired electron and 89% of the atoms' spin on two O, it has 4 O at 1.64 to 1.90 Å, where Mo had 4 O at 1.76 Å, and lies 0.5 Å off the site, and one O atom has moved 1.2 Å off its site.", "At a charge of 0, HSE06 leaves a force of 1.8 eV/Å, net of any in the perfect cell, on an atom, so that state might gain up to some tenths of an eV by relaxing. With self-interaction taken out, the study in r²SCAN traps a hole 4.54 eV from the valence-band top, at a charge of −2. Methods can differ by half an eV or more on such a carrier, even on one structure.", "At a charge of +2, r²SCAN's own state would be stable. It is left out, since this method can't put a further hole's energy on the same footing as the trapped first one's, so the defect may well turn positive.", "In the study in r²SCAN, the last electron at a charge of −3 is bound hardly more deeply, if at all, than one that traps itself in the perfect crystal, which gains 0.88 eV with its self-interaction avoided. So it may belong or pass to the host, and that charge may not be stable. In such a compound of Mo, HSE06's gap may be too wide as well as too narrow, and the levels' depths err with it."]}, "run_times": {"this_property": ["Our DFT code, r²SCAN single point (68 atoms, 8 k-points): 30 s on 4 vCPUs (Intel Xeon).", "Our DFT code, HSE06 single point with band energies (68 atoms, 4 k-points, bands at 2 k-points): 4.0 min on 32 vCPUs (AMD EPYC).", "Our DFT code, r²SCAN single point with band energies (68 atoms, 24 k-points, bands at 4 k-points): 24 s on 16 vCPUs (AMD EPYC).", "Our DFT code, r²SCAN DFPT Γ-point phonons, permittivity and Born charges with their ground state (68 atoms, 8 k-points, further k-points of its own for the field's response): 5.5 min on 16 vCPUs (AMD EPYC).", "pydefect, finite-size charge corrections, 41 runs: 2 to 4 s each on 4 vCPUs, summing to 1.8 min.", "Its runs, timed or not, include those on the perfect crystal, and the semilocal search for the defect's structures."]}}